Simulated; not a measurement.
{"formula": "MgRuO4", "space_group": "P2_1/c", "property": "Bader charges", "method": {"name": "r²SCAN, with Bader's analysis of the density", "program": "our DFT code", "known_error": "In our tests on over 100 crystals, our DFT code's and VASP's mean charges of an element differed by 0.01 e in the median, and by about 0.3 e at most, in perchlorates, where our DFT code's match a calculation with all the electrons."}, "notes": ["A Bader charge is not an oxidation state: in a salt it's usually smaller, and in an alloy it also counts how the atoms share the space.", "Our own script averages the atoms' charges, and gives any maximum of the density on a bond between two like atoms of a non-metal or metalloid to those atoms.", "Electrons between the atoms, as in an electride, count as an atom's unless the density has a maximum there.", "The remaining notes are on the crystal's structure and ground state.", "Without a U, r²SCAN can turn an insulating oxide or halide with moments into a metal.", "r²SCAN can give a metal moments that are too large, or that the real one lacks, and can choose the wrong order."], "caution": "The crystal's structure or ground state is in some doubt; see the notes after the results.", "structure": {"cell": {"a": 5.537, "b": 4.589, "c": 5.499, "beta": 113.35}, "sites": [["Mg", "2a", 0, 0, 0], ["Ru", "2d", 0.5, 0, 0.5], ["O", "4e", 0.1834, 0.1909, 0.369], ["O", "4e", 0.3542, 0.7242, 0.6712]], "relaxed_in": "r²SCAN", "starting_structure": "a calculated one from the Alexandria database"}, "values": {"mean_charges_e": {"Mg": 1.77, "Ru": 2.3, "O": -1.02}, "mean_basin_volumes_Å3": {"Mg": 4.6, "Ru": 9.3, "O": 12.6}}, "ground_state": {"method": "r²SCAN", "program": "our DFT code", "energy_above_hull_meV_per_atom": 67, "magnetic_order": "antiferromagnetic"}, "notes_on_the_results": {"notes": ["The remaining notes are on the crystal's structure and ground state.", "The ground state leaves out spin–orbit coupling, which is strong on Ru, and can change or remove the moments, and with them the order and any gap."]}, "run_times": {"this_property": ["Our DFT code, r²SCAN single point with Bader charges (24 atoms, 360 k-points, spin-polarised): 1.8 min on 16 vCPUs (AMD EPYC)."]}}